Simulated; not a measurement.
{"formula": "Hf3GeP2", "space_group": "Immm", "property": "relaxed structure and formation energy", "method": {"name": "r²SCAN", "program": "dft", "known_error": "On compounds other than oxides and halides in our tests, it missed measured formation enthalpies by 0.06 eV per atom and volumes by 1.6% on average. Its competing phases and elements may have used any of our builds. Put on one zero, their energies agreed within 0.13 meV per atom in nine of ten, but about one magnetic run in fifty ended in another state."}, "notes": ["A learned potential took the relaxation's first steps, and DFT finished it. No distortion of lower symmetry was looked for, except any that an order of spins or orbitals brings, so the crystal may be unstable against one.", "The values with spin–orbit coupling rest on a further run, with no atom moved. All the others leave it out.", "The hull is built from a list of measured and predicted phases of these elements, in the same method. Most of those were relaxed by a learned potential and then loosely by DFT, which in a few left the potential's cell as it was.", "In our tests the cohesive energies of 22 transition metals missed by 0.4 eV per atom on average, and a compound carries its elements' errors in proportion.", "The states at the Fermi level are averaged over about 0.1 eV.", "A label such as Hf1 counts that element's sites, in the structure's order.", "The formation energy is relative to hcp Hf, diamond Ge and black P (measured enthalpies usually start from red P or else from white P, which lies higher).", "Our list of phases has no other structure of this formula, so none was compared."], "structure": {"cell": {"a": 3.74, "b": 5.284, "c": 11.215}, "sites": [["Hf", "2a", 0, 0, 0], ["Hf", "4i", 0, 0, 0.3261], ["Ge", "2d", 0.5, 0, 0.5], ["P", "4j", 0.5, 0, 0.1647]], "relaxed_in": "r²SCAN", "before_relaxation": {"source": "a calculated one from the Alexandria database", "space_group": "Immm", "cell": {"a": 3.737, "b": 5.303, "c": 11.255}, "sites": [["Hf", "2a", 0, 0, 0], ["Hf", "4i", 0, 0, 0.3245], ["Ge", "2d", 0.5, 0, 0.5], ["P", "4j", 0.5, 0, 0.164]]}}, "values": {"formation_energy_eV_per_atom": -1.145, "energy_above_hull_meV_per_atom": 44, "cohesive_energy_eV_per_atom": 6.1, "band_gap_eV": 0.0, "states_at_fermi_level_per_eV_per_atom": 0.34, "unenhanced_sommerfeld_coefficient_mJ_per_K2_per_mol_of_atoms": 0.81, "density_g_per_cm3": 10.04, "volume_Å3_per_atom": 18.47, "magnetic_order": "none", "formation_energy_with_spin_orbit_eV_per_atom": -1.141, "band_gap_with_spin_orbit_eV": 0.0, "states_at_fermi_level_with_spin_orbit_per_eV_per_atom": 0.35, "dimensions_of_bonding": 3, "is_polar": false, "nearest_neighbours_Å": {"Hf–P": 2.6, "Hf–Ge": 2.64}, "neighbours": {"Hf1": "4 P at 2.63 Å, 2 Ge at 2.64 Å and 12 Hf (2 at 3.66, 2 at 3.74 and 8 at 3.78 Å)", "Hf2": "4 P (2 at 2.60 and 2 at 2.64 Å), 2 Ge at 2.70 Å and 11 Hf (5 at 3.66, 2 at 3.74 and 4 at 3.78 Å)", "Ge": "6 Hf (2 at 2.64 and 4 at 2.70 Å) [octahedron]", "P": "6 Hf (2 at 2.60, 2 at 2.63 and 2 at 2.64 Å) [PHf₆ octahedron]"}, "shortest_distances_of_other_pairs_Å": {"Ge–Ge": 3.74}, "lowest_mixture_of_other_formulas": [{"formula": "HfP", "space_group": "P6_3/mmc", "share_of_atoms": 0.667, "formation_energy_eV_per_atom": -1.437, "structure_is_from": "the Materials Project"}, {"formula": "Hf5Ge4", "space_group": "Pnma", "share_of_atoms": 0.25, "formation_energy_eV_per_atom": -0.763, "structure_is_from": "the Materials Project"}, {"formula": "HfGe2", "space_group": "Cmcm", "share_of_atoms": 0.083, "formation_energy_eV_per_atom": -0.479, "structure_is_from": "the Materials Project"}], "energy_above_that_mixture_meV_per_atom": 44}, "notes_on_the_results": {"notes": ["Through its 4 P, Hf1 shares edges with 4 Hf, and corners with 12 Hf (Hf–P–Hf 92 to 179°). Through its 4 P, Hf2 shares edges with 5 Hf, and corners with 10 Hf (Hf–P–Hf 92 to 179°). That count leaves out Ge.", "No lower state came from starting with parallel spins."]}, "run_times": {"relaxation_and_ground_state": ["The learned potential PET-MAD, first guess at the structure, which DFT may not use (6 atoms): 14 s on 4 vCPUs (AMD EPYC).", "r²SCAN single point, 5 runs (6 atoms): from 6 s (72 k-points, spin-polarised) to 22 s (960 k-points) on 4 vCPUs (AMD EPYC), summing to 68 s.", "r²SCAN relaxation (6 atoms, 360 k-points, 5 steps): 14 s on 4 vCPUs (AMD EPYC).", "r²SCAN relaxation (6 atoms, 960 k-points, 4 steps): 12 s on 16 vCPUs (AMD EPYC).", "r²SCAN single point with band energies (6 atoms, 432 k-points, bands at 327 k-points): 9 s on 16 vCPUs (AMD EPYC).", "r²SCAN single point with density of states (6 atoms, 243 k-points, 1,944-point k-mesh for the density of states): 17 s on 4 vCPUs (AMD EPYC).", "r²SCAN+SOC single point with density of states (6 atoms, 243 k-points, 1,944-point k-mesh for the density of states): 27 s on 16 vCPUs (AMD EPYC).", "Together these used 20 vCPU-minutes."]}}